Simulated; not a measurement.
{"formula": "LaPd2Ge2", "space_group": "I4/mmm", "property": "phonon-limited electrical resistivity", "method": {"name": "Harmonic phonons and their coupling to the electrons by linear response in r²SCAN, without spin–orbit coupling, and then the Boltzmann equation, whose result our own script scales to the converged plasma energy", "program": "dft", "known_error": "In our tests it gave 0.35 to 1.6 times the measured resistivities of 37 compounds, and typically 0.85 times."}, "notes": ["The mesh of phonons stands for a supercell 12 Å wide. The electrons' smearing of 0.4 eV, with which the phonons were calculated, can hide a weak charge-density wave. For the sums over the Fermi surface, the phonons and their coupling were interpolated onto a much denser mesh.", "The resistivity that is given without an axis is the inverse of the conductivity's mean over directions, the mean free path is a mean too, and the plasma energy a root mean square.", "In our tests on 20 superconductors, λ in r²SCAN was typically 1.5 times the value inferred from experiment."], "caution": "The crystal's structure or ground state is in some doubt; see the notes after the results.", "structure": {"cell": {"a": 4.387, "c": 10.113}, "sites": [["La", "2a", 0, 0, 0], ["Pd", "4d", 0, 0.5, 0.25], ["Ge", "4e", 0, 0, 0.3758]], "relaxed_in": "r²SCAN", "starting_structure": "a calculated one from the Materials Project"}, "values": {"resistivity_300K_microohm_cm": 29, "resistivity_by_axis_300K_microohm_cm": {"a": 42, "c": 17}, "resistivity_rise_300K_percent_per_K": 0.34, "resistivity_77K_microohm_cm": 6.0, "resistivity_of_8nm_wire_along_best_of_three_axes_300K_microohm_cm": 25, "current_weighted_mean_free_path_300K_nm": 4.9, "drude_lifetime_300K_fs": 6.4, "electronic_thermal_conductivity_by_wiedemann_franz_300K_W_per_m_K": 26, "plasma_energy_eV": 5.2, "plasma_energy_by_axis_eV": {"a": 4.5, "c": 6.3}, "root_mean_square_fermi_speed_1e6_m_per_s": 0.62, "states_of_both_spins_at_fermi_level_per_eV_per_atom": 0.51, "electron_phonon_coupling_lambda": 0.67, "transport_electron_phonon_coupling": 0.7, "phonon_energy_below_which_half_of_the_transport_coupling_lies_meV": 8.1, "phonon_energy_below_which_half_of_the_resistivity_at_77K_lies_meV": 7.1}, "measured": ["Measured: electron–phonon coupling constant 0.45 (polycrystal, by McMillan's formula, McMillan formula from Tc and calorimetric Debye temperature)."], "ground_state": {"method": "r²SCAN", "program": "dft", "energy_above_hull_meV_per_atom": 0, "magnetic_order": "none"}, "notes_on_the_results": {"notes": ["In μΩ cm, the resistivity is 1207 times the transport coupling, λ_tr, over the square of the plasma energy in eV, times 0.98 for how fully 300 K excites the phonons, and times 0.93 for the rest: the current favours the states that scatter least, and the bands change within kT of the Fermi level. The rise with temperature and the value at 77 K are by Ziman's formula, which at 77 K lay 10 to 80% above the full Boltzmann equation in our tests.", "The wire is a square one along c, the best of three directions at right angles, whose walls scatter every electron diffusely. Wires in other directions may differ: in our two tests on cubic metals, they gave up to 7% more in NiAl, and about twice as much in ReO₃.", "The mean free path isn't scaled to the converged plasma energy, and its convergence with the mesh for the Fermi surface wasn't checked. With an eighth of the points on the mesh for the Fermi surface, the resistivity comes out 1% higher, and changes by up to 2% along single directions, and the wire's differs by 6%. The full mesh's density of states is within 3% of the converged one. The phonons' own mesh wasn't refined. At q = (0.5, 0, 0.5) in the reciprocal axes of the cell that is given, where a distortion would double the primitive cell, the phonons are merely interpolated, so an instability there could be missed.", "The remaining notes are on the crystal's structure and ground state.", "Learned potentials relaxed some other structures of this formula and put them higher, and DFT didn't calculate them, so one may still be lower."]}, "run_times": {"this_property": ["r²SCAN single point, 2 runs (5 atoms): 7 s (128 k-points) and 9 s (864 k-points) on 4 vCPUs (AMD EPYC).", "r²SCAN relaxation (5 atoms, 400 k-points, 2 steps): 7 s on 4 vCPUs (AMD EPYC).", "r²SCAN DFPT electron–phonon coupling with its ground state, Boltzmann resistivity and Eliashberg equations (5 atoms, 432 k-points, 16-point q-mesh, 8,192-point fine k- and q-mesh): 40 min on 60 vCPUs (Intel Xeon).", "Together these used 40 vCPU-hours."]}}